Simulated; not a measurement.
{"material": "amorphous SiO₂/largely crystalline HfO₂ with an oxide layer of 50% Ge and 50% In", "family": "dipole layers between amorphous silica and largely crystalline hafnia", "design": {"dopant": "In", "codopant": "Ge", "share": 50}, "added_cations_1e14_per_cm2": {"Ge": 3.63, "In": 3.63}, "method": "Learned potentials made this structure. NEP89 quenched the two films, and PET-MAD relaxed them, and then, with every mass set to 25 u, melted the middle of the stack at 5000 K, held it at 3200 K for 4.5 ps, cooled it to 1400 K in 9 ps and then to 100 K, and relaxed it. r²SCAN at 500 eV (PAW, Γ point, dipole correction) then relaxed it for up to 12 steps, towards 0.12 eV/Å. Atoms tagged 0 stayed where the potentials put them, and those tagged 2 moved as one body. The undoped stacks' and crystalline oxides' values were calculated beforehand in the DFT code, with the same PAW files. A threshold shift is the vacuum step of a blank, which is the same stack with a layer of HfO₂, less this stack's.", "check_against_measurements": "This method missed its check: for six elements, differences between mean shifts were 0.32 V off, where 0.25 was allowed and predicting no change gives 0.44. That supports a large change's direction, and not its size. The other quantities are unchecked. No measured shift was compared for Ge. No measured shift was compared for In.", "limits": "There is no silicon channel, gate metal or fixed charge, and the layer was put at the interface by hand. The potentials have no explicit long-range electrostatics. PET-MAD's energies favour large dipoles more than r²SCAN's do, so it probably exaggerates differences between layers. The slab's free faces can set its gap. The melt's height is fixed by an assumed volume for each oxide, which the added thickness mostly repeats.", "note": "This is one small glass. Its step scatters from glass to glass by 0.6 to 1.2 V, depending on the layer, so only the mean of many is a prediction. A state's shares are as the DFT code divides it among the atoms, and another division would give other shares.", "zero_of_the_shifts": "The blank only adds HfO₂ to HfO₂, which should shift nothing, yet its vacuum step lies 0.26 ± 0.05 V from that of the stack with no layer, for an unknown cause. So the zero of these shifts is unsure by about that much, and those from the blank were mostly more negative than the measured ones. This layer's mean shift is negative from the blank and positive from the stack with no layer, so the calculation doesn't show which way it moves a threshold.", "threshold_shift_of_all_cells_V": {"mean": -0.031, "standard_error": 0.067, "cells": 126, "mean_from_the_stack_with_no_layer": 0.234}, "r2SCAN": {"vacuum_step_hafnia_less_silica_eV": -2.366, "slab_gap_eV": 3.408, "highest_filled_state_shares": {"O": 0.95, "Si": 0.04, "Hf": 0.0, "Ge": 0.0, "In": 0.0}, "lowest_empty_state_shares": {"O": 0.56, "Si": 0.02, "Hf": 0.09, "Ge": 0.09, "In": 0.23}, "threshold_shift_V": 0.865, "largest_force_left_eV_per_angstrom": 0.5, "dopants": {"Ge": {"effective_coordination_number": 4.1, "oxygen_bond_angstrom": 1.786, "share_of_its_oxygens_on_Si": 0.06, "share_of_its_oxygens_on_Hf": 0.76}, "In": {"effective_coordination_number": 5.65, "oxygen_bond_angstrom": 2.169, "share_of_its_oxygens_on_Si": 0.38, "share_of_its_oxygens_on_Hf": 0.52}}, "Si_O_Si_bridges": 43, "oxygens_on_one_Si": 10, "O_O_bonds": 0}, "structure_from_the_learned_potentials": {"cell_angstrom": [10.5, 10.5, 29.0], "elements": "O Si O O O O Si O O O Si O O O Si O O Si O Si O Si O O O Si O Si Si O Si Si O O O O Si O O O O O Si O O O O O Si Si Si Si O O O O O O O O Si O O Si Si Si O O Si O Si O O Hf O Hf Hf Hf Hf O Hf O Hf Hf O O Hf O Hf O Hf O Hf O O Hf O O O Hf O Hf O O O O O O O O O O Hf O O O O O O O O O O O Hf Hf Hf O Hf O O Hf O O O O Hf O Hf O Hf O O O O Ge Ge O In O O O In O Ge O O O In Ge O O In O O O", "tags": "0101000010011010010001010111010000100011110111101101010110111110100100111122112212211212121122221111122122211221212221111222122111121211122221211111111111111111111111", "positions_angstrom": [[2.121, 7.28, 5.266], [6.436, 8.751, 9.985], [10.264, 1.556, 8.001], [3.765, 5.442, 13.415], [2.691, 8.242, 7.755], [8.355, 8.876, 6.82], [4.831, 10.38, 6.15], [0.05, 10.174, 6.04], [7.621, 9.69, 10.556], [6.27, 8.581, 8.388], [0.687, 0.964, 6.777], [2.444, 9.09, 10.864], [1.515, 2.527, 9.87], [10.127, 7.461, 5.637], [1.375, 7.93, 11.202], [0.096, 8.623, 8.053], [5.405, 4.219, 6.416], [5.608, 5.97, 10.198], [1.073, 3.748, 7.606], [0.381, 2.865, 8.76], [3.674, 9.359, 5.571], [9.282, 2.972, 11.205], [3.021, 3.514, 5.743], [8.133, 6.112, 13.111], [0.8, 4.905, 5.282], [5.043, 5.726, 14.492], [6.182, 4.718, 13.877], [2.606, 0.739, 13.37], [0.868, 6.426, 5.85], [4.158, 6.334, 10.841], [1.425, 3.586, 6.03], [3.498, 0.993, 8.372], [4.831, 1.484, 5.676], [4.603, 10.494, 7.742], [6.563, 0.962, 12.365], [6.742, 6.724, 6.659], [9.913, 8.779, 6.591], [4.023, 2.496, 7.974], [3.514, 0.748, 9.962], [2.496, 4.386, 11.409], [8.912, 1.399, 11.086], [8.164, 3.649, 12.165], [6.857, 8.356, 6.902], [6.636, 7.2, 10.393], [1.989, 6.841, 12.275], [9.627, 3.48, 9.665], [6.268, 4.918, 11.235], [1.055, 6.288, 7.468], [3.128, 5.756, 11.921], [7.197, 4.885, 12.58], [1.317, 7.613, 8.358], [8.956, 6.255, 14.546], [0.813, 2.128, 5.628], [10.472, 8.492, 11.612], [2.126, 0.716, 7.52], [3.204, 1.389, 14.747], [4.267, 5.285, 15.888], [6.137, 9.443, 5.906], [8.544, 10.213, 13.144], [1.328, 7.059, 9.84], [3.731, 10.03, 11.027], [0.165, 3.239, 12.019], [2.608, 4.623, 18.178], [5.452, 5.758, 7.029], [7.894, 0.298, 11.725], [3.242, 7.932, 6.238], [4.287, 6.706, 6.422], [5.066, 9.257, 10.63], [4.372, 2.923, 6.431], [5.309, 5.519, 8.636], [1.654, 3.017, 11.414], [10.036, 7.423, 14.466], [4.356, 4.432, 20.044], [9.932, 3.27, 16.0], [2.596, 3.211, 21.713], [4.346, 4.625, 22.199], [2.685, 3.03, 19.509], [9.798, 2.961, 19.614], [4.346, 9.872, 22.212], [6.101, 5.737, 21.918], [5.99, 3.203, 19.614], [9.595, 3.207, 21.717], [0.846, 4.622, 22.199], [4.301, 5.783, 18.148], [2.612, 10.104, 18.533], [2.596, 0.485, 21.916], [9.445, 8.08, 19.669], [4.345, 8.498, 23.684], [0.805, 5.649, 18.418], [7.842, 3.25, 23.672], [5.714, 8.548, 16.082], [6.032, 9.391, 18.28], [9.597, 1.956, 23.301], [2.595, 8.459, 21.729], [4.343, 3.253, 23.67], [0.847, 9.871, 22.212], [6.501, 1.755, 18.042], [4.405, 1.866, 19.687], [2.802, 7.398, 17.838], [7.555, 5.919, 17.671], [0.888, 6.331, 16.531], [7.848, 4.623, 22.202], [0.846, 6.057, 23.73], [1.545, 3.619, 15.391], [4.347, 0.814, 23.729], [6.093, 3.213, 21.715], [6.094, 8.46, 21.729], [0.681, 9.542, 20.068], [8.453, 1.834, 15.733], [0.847, 0.813, 23.731], [0.849, 3.251, 23.67], [3.245, 2.069, 17.5], [2.597, 7.204, 23.308], [5.794, 6.988, 17.339], [7.852, 6.057, 23.732], [9.596, 0.48, 21.921], [6.098, 0.485, 21.918], [0.918, 7.141, 19.739], [0.672, 1.574, 16.455], [9.146, 1.354, 18.598], [7.854, 9.698, 20.077], [9.598, 5.735, 21.914], [9.594, 8.456, 21.727], [4.346, 6.058, 23.728], [4.375, 0.328, 18.189], [7.845, 9.87, 22.214], [6.097, 1.961, 23.299], [8.006, 4.029, 16.831], [2.551, 8.451, 19.649], [0.957, 9.388, 16.52], [4.345, 9.874, 16.407], [2.597, 1.961, 23.298], [0.858, 4.348, 20.118], [2.595, 5.737, 21.914], [4.477, 9.598, 20.109], [7.976, 6.552, 15.849], [7.848, 10.4, 18.079], [7.847, 0.812, 23.734], [9.598, 7.203, 23.308], [0.847, 8.498, 23.684], [6.098, 7.206, 23.31], [4.487, 7.156, 19.696], [7.842, 8.497, 23.686], [7.909, 3.881, 19.966], [1.291, 10.44, 13.702], [5.909, 8.312, 19.82], [1.774, 7.935, 16.377], [9.693, 4.803, 14.79], [2.204, 5.514, 15.006], [5.952, 4.571, 18.122], [9.35, 6.308, 18.547], [7.209, 9.891, 16.014], [0.582, 0.195, 18.148], [9.348, 9.15, 18.003], [2.301, 2.112, 16.015], [10.318, 3.894, 17.857], [7.338, 7.247, 19.499], [3.799, 10.433, 12.6], [10.276, 9.16, 13.509], [6.995, 2.642, 16.505], [2.378, 1.982, 12.36], [5.82, 2.188, 15.365], [7.033, 0.775, 14.347], [5.485, 7.277, 14.535], [2.645, 7.528, 14.96], [1.069, 1.859, 19.503]]}, "structure_after_r2SCAN": {"cell_angstrom": [10.5, 10.5, 29.0], "elements": "O Si O O O O Si O O O Si O O O Si O O Si O Si O Si O O O Si O Si Si O Si Si O O O O Si O O O O O Si O O O O O Si Si Si Si O O O O O O O O Si O O Si Si Si O O Si O Si O O Hf O Hf Hf Hf Hf O Hf O Hf Hf O O Hf O Hf O Hf O Hf O O Hf O O O Hf O Hf O O O O O O O O O O Hf O O O O O O O O O O O Hf Hf Hf O Hf O O Hf O O O O Hf O Hf O Hf O O O O Ge Ge O In O O O In O Ge O O O In Ge O O In O O O", "tags": "0101000010011010010001010111010000100011110111101101010110111110100100111122112212211212121122221111122122211221212221111222122111121211122221211111111111111111111111", "positions_angstrom": [[2.121, 7.28, 5.266], [6.616, 8.754, 9.961], [10.264, 1.556, 8.001], [3.726, 5.302, 13.291], [2.691, 8.242, 7.755], [8.355, 8.876, 6.82], [4.831, 10.38, 6.15], [0.05, 10.174, 6.04], [7.916, 9.6, 10.439], [6.27, 8.581, 8.388], [0.687, 0.964, 6.777], [2.81, 8.801, 10.824], [1.534, 2.424, 9.81], [10.127, 7.461, 5.637], [1.515, 7.935, 11.201], [0.096, 8.623, 8.053], [5.405, 4.219, 6.416], [5.736, 5.982, 10.15], [1.073, 3.748, 7.606], [0.381, 2.865, 8.76], [3.674, 9.359, 5.571], [9.454, 2.919, 11.235], [3.021, 3.514, 5.743], [8.206, 6.052, 12.953], [0.8, 4.905, 5.282], [5.006, 5.666, 14.31], [6.195, 4.686, 13.703], [2.757, 0.979, 13.212], [0.868, 6.426, 5.85], [4.341, 6.4, 10.883], [1.425, 3.586, 6.03], [3.498, 0.993, 8.372], [4.831, 1.484, 5.676], [4.603, 10.494, 7.742], [6.843, 0.835, 12.186], [6.742, 6.724, 6.659], [9.913, 8.779, 6.591], [4.023, 2.496, 7.974], [3.523, 0.66, 9.948], [2.591, 4.463, 10.981], [9.246, 1.313, 11.133], [8.286, 3.552, 12.178], [6.857, 8.356, 6.902], [6.783, 7.19, 10.351], [1.984, 6.66, 12.193], [9.682, 3.493, 9.7], [6.427, 4.845, 11.076], [1.055, 6.288, 7.468], [3.243, 5.686, 11.774], [7.267, 4.796, 12.472], [1.317, 7.613, 8.358], [9.09, 6.266, 14.302], [0.813, 2.128, 5.628], [10.82, 8.729, 11.781], [2.126, 0.716, 7.52], [3.404, 1.479, 14.621], [4.384, 5.28, 15.748], [6.137, 9.443, 5.906], [8.773, 10.047, 13.115], [1.239, 7.089, 9.851], [3.893, 9.964, 10.996], [0.367, 3.296, 11.996], [2.757, 4.59, 17.955], [5.452, 5.758, 7.029], [8.218, 0.156, 11.658], [3.242, 7.932, 6.238], [4.287, 6.706, 6.422], [5.343, 9.376, 10.699], [4.372, 2.923, 6.431], [5.309, 5.519, 8.636], [1.822, 3.066, 11.265], [10.332, 7.282, 14.074], [4.539, 4.311, 19.781], [10.117, 3.203, 15.696], [2.782, 3.092, 21.412], [4.532, 4.506, 21.898], [2.878, 2.964, 19.232], [9.978, 2.889, 19.315], [4.532, 9.754, 21.911], [6.287, 5.618, 21.618], [6.162, 3.123, 19.322], [9.781, 3.089, 21.416], [1.032, 4.504, 21.898], [4.463, 5.694, 17.755], [2.761, 10.038, 18.17], [2.782, 0.366, 21.615], [9.654, 8.032, 19.359], [4.531, 8.38, 23.383], [0.94, 5.555, 18.077], [8.028, 3.131, 23.371], [5.897, 8.474, 15.814], [6.2, 9.35, 18.05], [9.783, 1.838, 23.0], [2.781, 8.34, 21.428], [4.529, 3.134, 23.369], [1.033, 9.752, 21.911], [6.724, 1.697, 17.771], [4.598, 1.762, 19.41], [3.168, 7.511, 17.463], [7.73, 5.863, 17.416], [1.122, 6.474, 16.323], [8.034, 4.504, 21.901], [1.032, 5.938, 23.429], [1.681, 3.799, 15.179], [4.533, 0.695, 23.428], [6.279, 3.094, 21.414], [6.28, 8.342, 21.428], [0.877, 9.465, 19.764], [8.66, 1.762, 15.498], [1.033, 0.694, 23.43], [1.035, 3.133, 23.369], [3.442, 2.107, 17.268], [2.783, 7.085, 23.007], [6.014, 6.949, 17.096], [8.038, 5.938, 23.432], [9.782, 0.361, 21.62], [6.284, 0.367, 21.618], [1.159, 7.065, 19.357], [0.912, 1.645, 16.206], [9.358, 1.286, 18.29], [8.125, 9.635, 19.785], [9.784, 5.616, 21.614], [9.78, 8.338, 21.426], [4.532, 5.939, 23.427], [4.541, 0.274, 17.887], [8.031, 9.752, 21.913], [6.283, 1.842, 22.998], [8.162, 4.044, 16.42], [2.745, 8.384, 19.332], [1.098, 9.388, 16.002], [4.532, 9.806, 16.109], [2.783, 1.843, 22.997], [1.003, 4.271, 19.822], [2.781, 5.618, 21.613], [4.603, 9.517, 19.811], [8.237, 6.631, 15.639], [8.04, 10.328, 17.823], [8.033, 0.693, 23.433], [9.784, 7.084, 23.007], [1.033, 8.38, 23.383], [6.284, 7.087, 23.009], [4.63, 7.05, 19.409], [8.028, 8.378, 23.385], [8.088, 3.814, 19.674], [1.254, 11.013, 13.391], [6.03, 8.177, 19.512], [2.115, 7.991, 16.067], [9.962, 4.865, 14.513], [1.534, 5.835, 14.256], [6.144, 4.512, 17.858], [9.511, 6.242, 18.303], [7.407, 9.794, 15.795], [0.774, 0.163, 17.782], [9.577, 9.096, 17.684], [2.509, 2.34, 15.782], [10.405, 3.84, 17.545], [7.518, 7.2, 19.212], [3.804, 10.45, 12.538], [10.691, 9.326, 13.745], [7.197, 2.603, 16.239], [2.8, 2.273, 12.23], [6.016, 2.128, 15.123], [7.226, 0.687, 14.163], [5.517, 7.206, 14.301], [2.702, 7.59, 14.527], [1.255, 1.8, 19.185]]}, "run_times": ["melt and quench of 2 cells with the learned potential PET-MAD, 64 runs (166 atoms): 2,093 to 8,731 s each on 4 vCPUs (AMD EPYC, Intel Xeon).", "r²SCAN relaxation, 128 runs (166 atoms): 123 to 1,197 s each on 16 vCPUs (AMD EPYC, Intel Xeon).", "HSE06 single point, 4 runs (166 atoms): 577 to 977 s each on 16 vCPUs (AMD EPYC, Intel Xeon)."]}